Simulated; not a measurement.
{"formula": "Cr2C", "space_group": "Pnnm", "property": "phonon-limited electrical resistivity", "method": {"name": "An attempt at harmonic phonons and their coupling to the electrons by linear response in r²SCAN, without spin–orbit coupling, and then at the Boltzmann equation, whose result our own script scales to the converged plasma energy", "program": "dft", "known_error": "In our tests it gave 0.35 to 1.6 times the measured resistivities of 37 compounds, and typically 0.85 times."}, "notes": ["Spin fluctuations are left out, and if they are strong here they would add to the resistivity.", "The remaining notes are on the crystal's structure and ground state.", "r²SCAN puts the magnetic metals Cr, Fe and Co too low in energy beside many of their compounds, so one that has been made can seem unstable, most of all where that element is among its competing phases.", "r²SCAN can give a metal moments that are too large, or that the real one lacks, and can choose the wrong order."], "caution": "Some of these results are doubtful; see the notes after them.", "structure": {"cell": {"a": 4.53, "b": 4.77, "c": 2.941}, "sites": [["Cr", "4g", 0.2453, 0.3545, 0], ["C", "2a", 0, 0, 0]], "relaxed_in": "r²SCAN", "starting_structure": "a calculated one from the Alexandria database"}, "values": {"resistivity_300K_microohm_cm": null}, "ground_state": {"method": "r²SCAN", "program": "dft", "energy_above_hull_meV_per_atom": 13, "magnetic_order": "antiferromagnetic"}, "notes_on_the_results": {"notes": ["No value is given. The ground state has moments, which a run in PBEsol didn't keep, and this calculation is of the crystal without them.", "The run for the linear response has 2.9 times as many states at the Fermi level as the ground state's, so its coupling could be that of another state. Relaxed again, its volume is 9.2% smaller and its cell's proportions change by 7%. The run's numbers follow all the same. They may be far off.", "The DFT code relaxed the crystal again in r²SCAN, where its volume is 9.2% smaller and its cell's proportions change by 7%. Linear response gave its harmonic phonons and their coupling to the electrons, on a mesh that stands for a supercell 11 Å wide. The electrons' smearing of 0.4 eV, with which the phonons were calculated, can hide a weak charge-density wave. For the sums over the Fermi surface, the phonons and their coupling were interpolated onto a much denser mesh.", "By the Boltzmann equation, phonons give a perfect crystal 27.2 μΩ cm at 300 K, as the inverse of its mean conductivity. It is 21.0 along a, 33.0 along b and 30.9 along c.", "Carriers, in r²SCAN: a plasma energy of 5.05 eV, 0.87 states per eV per atom at the Fermi level, and a root mean square speed of 0.33 × 10⁶ m/s. The plasma energy is a root mean square over directions. It is 5.79 along a, 4.51 along b and 4.77 along c.", "Scattering: λ = 0.63, and λ_tr = 0.68 with each collision counted by how much it turns the current. Half of λ_tr comes from phonons under 25.2 meV. The lifetime, by Drude's formula, is 7.04 fs.", "In μΩ cm, the resistivity is 1207 λ_tr over the square of the plasma energy in eV, times 0.87 for how fully 300 K excites the phonons, and times 0.97 for the rest: the current favours the states that scatter least, and the bands change within kT of the Fermi level. With only the temperature and the phonons' excitation changed, as in Ziman's formula, it rises by 0.413% per K at 300 K, and falls to 2.50 μΩ cm at 77 K, where that formula errs high. Half of the resistivity at 77 K comes from phonons under 22.1 meV.", "The mean free path, weighted by the current, is 2.59 nm. That is so short that a real crystal's resistivity would begin to saturate, below this value. A square wire 8 nm wide along a, the best of three directions at right angles, would have 26.6 μΩ cm, if its walls scatter every electron diffusely. Wires in other directions may differ: in our two tests on cubic metals, they gave up to 7% more in NiAl, and about twice as much in ReO₃.", "By Drude's formula, the resistivity is scaled from the plasma energy on the Fermi surface's mesh to the converged one. The mean free path isn't scaled, and its change with the mesh isn't given. With an eighth of the points on the mesh for the Fermi surface, the resistivity comes out within 1%, and the wire's differs by 1%. The full mesh's density of states is within 3% of the converged one. The phonons' own mesh wasn't refined. At q = (0.5, 0, 0), q = (0.5, 0, 0.5), q = (0.5, 0.5, 0) and q = (0.5, 0.5, 0.5) in the reciprocal axes of the cell that is given, where a distortion would double the primitive cell, the phonons are merely interpolated, so an instability there could be missed.", "The remaining notes are on the crystal's structure and ground state.", "Another structure of this formula, one built by analogy with a form of V₂C, in space group Pbcn, lies 8 meV per atom below the crystal."]}, "run_times": {"this_property": ["r²SCAN single point, 2 runs (6 atoms): 6 s (144 k-points) and 13 s (1,500 k-points) on 4 vCPUs (AMD EPYC).", "r²SCAN relaxation (6 atoms, 600 k-points, 7 steps): 17 s on 4 vCPUs (AMD EPYC).", "r²SCAN DFPT electron–phonon coupling with its ground state, Boltzmann resistivity and Eliashberg equations (6 atoms, 648 k-points, 24-point q-mesh, 12,288-point fine k- and q-mesh): 10 min on 60 vCPUs (Intel Xeon).", "Together these used 10 vCPU-hours."]}}